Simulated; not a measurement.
{"formula": "Tl2NbOCl5", "space_group": "I4mm", "property": "band gap", "method": {"name": "HSE06, without phonons or spin–orbit coupling, but for the values that name the coupling", "program": "dft", "known_error": "In our tests on 25 oxides of early transition metals to which it gave 2 to 4 eV, HSE06 missed the measured gap, mostly an edge of absorption, by 0.4 eV on average, and was usually too wide."}, "notes": ["The change that spin–orbit coupling makes to the gap is from HSE06 made self-consistent with it.", "In our tests on five halides of Tl or Pb, HSE06's gap with the coupling was 0.4 to 1.0 eV narrower than the measured one.", "Coordinates of k are in the reciprocal axes of the conventional cell."], "values": {"band_gap_eV": 2.99, "gap_type": "indirect", "valence_top_at": "zone-boundary point k = (0.5, 0.5, 0)", "conduction_bottom_at": "Γ", "least_direct_gap_eV": 3.17, "least_direct_gap_at": "Γ", "band_gap_with_spin_orbit_eV": 2.97, "least_direct_gap_with_spin_orbit_eV": 3.14}, "structure": {"cell": {"a": 6.793, "c": 9.865}, "sites": [["Tl", "4b", 0, 0.5, 0], ["Nb", "2a", 0, 0, 0.2311], ["O", "2a", 0, 0, 0.0565], ["Cl", "2a", 0, 0, 0.498], ["Cl", "8c", 0.2494, 0.2494, 0.2578]], "relaxed_in": "r²SCAN+rVV10", "starting_structure": "a calculated one from the Alexandria database"}, "ground_state": {"method": "r²SCAN+rVV10", "program": "dft", "energy_above_hull_meV_per_atom": 29, "band_gap_eV": 2.16, "band_gap_with_spin_orbit_eV": 2.15, "magnetic_order": "none"}, "run_times": {"this_property": ["HSE06 single point with band energies (9 atoms, 75 k-points, bands at 4 k-points): 21 s on 16 vCPUs (Intel Xeon).", "HSE06 single point (9 atoms, 16 k-points): 7 s on 16 vCPUs (Intel Xeon).", "HSE06+SOC single point (9 atoms, 16 k-points): 33 s on 16 vCPUs (Intel Xeon).", "Together these used 16 vCPU-minutes."]}}